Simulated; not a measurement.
{"formula": "La3OS3", "space_group": "Pnma", "property": "orbital make-up of the electronic states", "method": {"name": "r²SCAN, with Löwdin's projections of the states", "program": "our DFT code", "known_error": "In our tests on 61 crystals, our DFT code and VASP agreed within 0.05 eV on a centre and 1 point on a share nine times in ten, but another choice of orbitals often changes a share by 10 to 60% of itself, and typically moves a centre by 0.1 eV, or by 0.3 for an early metal's d and 0.7 for a metal's p."}, "notes": ["Our DFT code projects the states on free atoms' orbitals, made orthogonal by Löwdin's method, and our own script averages over energy, so counts and shares are approximate.", "A shell's centre is the mean energy of the middle 80% of its filled states, over all its element's atoms, and its marks are the means around their 10% and 90% points. Its count includes its share of the bonds, so a formally empty shell has one too.", "What a shell has below the lowest energy that is counted, as in the 2s bands of N, O and F, is left out, so its count can be short.", "Energies are from the valence-band top, and states are counted down to −12 eV. A shell may have gaps between its marks, so its centre is a mean and needn't be a level. Weight in a distant band can pull a mark far out, and the centre too.", "The shares of the highest filled and the lowest empty state are means over any states that are degenerate with them. Those within 0.3 eV can differ, since a flatter band nearby can outweigh that state.", "The rest of the states lies in shells that aren't named, such as most elements' outer s, or in no orbital, as between the atoms. Most metals' empty p shells aren't projected on, so their neighbours' counts and shares take in part of that weight.", "The d shell of La is wide enough to take in part of the neighbours' states, so its weight in the filled states can be too high.", "The f shell of La is empty in the free atom, so its count is mixed in from other states, and its weight in the filled states depends much on the projection.", "r²SCAN puts the empty f levels of La too low, so their share of the lowest empty states can be too high.", "The remaining notes are on the crystal's structure and ground state.", "r²SCAN can choose the wrong magnetic order, or give one to a crystal that really has none."], "caution": "The crystal's structure or ground state is in some doubt; see the notes after the results.", "structure": {"cell": {"a": 11.89, "b": 4.118, "c": 13.247}, "sites": [["La", "4c", 0.033, 0.25, 0.1556], ["La", "4c", 0.1078, 0.25, 0.6097], ["La", "4c", 0.2435, 0.25, 0.8727], ["O", "4c", 0.0515, 0.25, 0.8035], ["S", "4c", 0.068, 0.25, 0.3878], ["S", "4c", 0.2708, 0.25, 0.216], ["S", "4c", 0.3529, 0.25, 0.5077]], "relaxed_in": "r²SCAN", "starting_structure": "a calculated one from the Alexandria database"}, "values": {"filled_shells": {"La 5d": {"electrons_per_atom": 1.5, "centre_eV": -4.06, "lower_mark_eV": -5.5, "upper_mark_eV": -0.4}, "La 4f": {"electrons_per_atom": 0.2, "centre_eV": -3.52, "lower_mark_eV": -5.0, "upper_mark_eV": -0.7}, "O 2p": {"electrons_per_atom": 4.7, "centre_eV": -4.71, "lower_mark_eV": -5.5, "upper_mark_eV": -3.5}, "S 3p": {"electrons_per_atom": 4.6, "centre_eV": -4.06, "lower_mark_eV": -5.3, "upper_mark_eV": -3.1}}, "shares_within_0.3_eV_of_the_valence_band_top_percent": {"La 5d": 74, "La 4f": 9, "S 3p": 6, "O 2p": 2, "the rest": 9}, "shares_within_0.3_eV_of_the_conduction_band_bottom_percent": {"La 5d": 70, "La 4f": 14, "S 3p": 6, "O 2p": 1, "the rest": 8}, "shares_of_the_highest_filled_state_percent": {"La 5d": 70, "La 4f": 12, "S 3p": 7, "O 2p": 1, "the rest": 10}, "shares_of_the_lowest_empty_state_percent": {"La 5d": 74, "La 4f": 10, "S 3p": 6, "O 2p": 1, "the rest": 9}}, "ground_state": {"method": "r²SCAN", "program": "our DFT code", "energy_above_hull_meV_per_atom": 25, "magnetic_order": "antiferromagnetic"}, "notes_on_the_results": {"notes": ["The remaining notes are on the crystal's structure and ground state.", "In r²SCAN, a gap as narrow as this crystal's is often half the real one, or less."]}, "run_times": {"this_property": ["Our DFT code, r²SCAN single point with density of states (28 atoms, 63 k-points, 350-point k-mesh for the density of states, spin-polarised): 4.3 min on 16 vCPUs (AMD EPYC)."]}}